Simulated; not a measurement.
{"material": "amorphous Si₀.₆Nb₀.₄O₂.₂ on InP", "family": "amorphous insulators on silicon, germanium and other cubic channels", "design": {"channel": "InP", "host": "Si", "guest": "Nb", "share": 0.4, "nitrogen": 0}, "what": "one periodic stack of amorphous Si₀.₆Nb₀.₄O₂.₂ and InP(001), with two interfaces", "formula": "In48Nb18O111P40Si27", "method": "A stack is periodic, with two abrupt interfaces on InP(001), and has no native oxide, interlayer, hydrogen or fixed charge. Both of the channel's faces end in In. The insulator has just enough extra anions to take the electrons of the faces' cut bonds. The insulator was melted and quenched between the faces by the learned potential PET-MAD, with every mass set to 25 u, under restraints that keep the channel whole, its back bonds free of anions, the anions apart and the film unpolarised. Then r²SCAN relaxed it for up to about eight steps at one k-point, with the channel's inner planes held, and lined up the two sides by the potentials at their atoms. The insulator's edges are medians over 6 cells of the glass alone, which PET-MAD quenched and r²SCAN relaxed. They are from PBE0 with 1/ε∞ of exact exchange, in one snapshot of PET-MAD's zero-point and 300 K vibrations. The channel's edges are HSE06's at r²SCAN's lattice, with the valence edge raised as spin–orbit coupling raises r²SCAN's. The code is our DFT code, but for the channel's lattice and spin–orbit shift and the glass's ε∞, which are VASP's.", "check_against_measurements": {"summary": "This method failed its check, against internal photoemission from one group on 12 channels and photoemission from seven groups on silicon. Between channels, a change in the insulator's conduction edge over the channel's valence edge was 0.68 eV off (root mean square), where 0.5 was allowed and predicting no change gives 0.70. A change of insulator was 0.69 eV off for electrons, against 0.64, and 0.87 for holes, against 0.92. Without silica, both were about twice as far off as predicting no change. Against internal photoemission, the conduction edges of insulators other than silica lay 0.5 eV too low on silicon, on average, and 0.5 eV too high on germanium. Barriers for holes were 0.7 eV too high on average, and Al₂O₃'s and HfO₂'s on silicon 0.9 to 2.3 eV too high. Nine of the alloy channels weren't compared, SiGe among them. The channel's gap, which the barrier for electrons subtracts, is unchecked, as are the density, the permittivity and the bonds.", "properties": {}}, "caveats": ["The potential feels no long-range field, and it sets where the ions near the interface end up, and so the interface's dipole. Melting eight pairs again in r²SCAN moved their mean barriers by up to 0.7 eV, and the standard errors leave that out.", "A stack has a gap if r²SCAN gives it over 0.3 eV at its one k-point. The others are averaged in, and the mean is unsound if they are the majority.", "By our own rule, a cell is partly crystallised if its cations' strongest Bragg peak is over half a perfect crystal's. Glassy ones have 0.15 to 0.4 of it, and some lie between.", "The hybrid's gaps of these glasses can miss those of real films by about 2 eV either way. Silica's is 9.9 eV against a measured 8.9 (Afanas'ev and Stesmans, 2000)."], "this_stack": {"electron_barrier_ev": 1.352, "hole_barrier_ev": 3.984, "r2scan_gap_at_one_k_point_ev": 1.396}, "mean_of_all_stacks": {"electron_barrier_ev": 1.752, "hole_barrier_ev": 3.585, "percent_with_a_gap": 100.0}, "partly_crystallised": false, "strongest_bragg_peak_of_the_cations": 0.198, "mean_atom_of_the_channel_faces": {"bonds_to_insulator_anions": 2.688, "bonds_to_insulator_cations": 0.25, "bonds_along_the_face": 0.0, "share_with_under_four_bonds": 0.0}, "largest_force_left_ev_angstrom": 0.06, "quench_ps": 13.8, "structure_from_learned_potential": {"lattice_angstrom": [[11.81, 0.0, 0.0], [0.0, 11.81, 0.0], [0.0, 0.0, 35.822]], "sites_fractional": [["In", 0.9932, 0.005, 0.4021], ["In", 0.2559, 0.2542, 0.4062], ["In", 0.0031, 0.4776, 0.4159], ["In", 0.2629, 0.7439, 0.4123], ["In", 0.4974, 0.953, 0.4228], ["In", 0.7376, 0.287, 0.4231], ["In", 0.5356, 0.5147, 0.4143], ["In", 0.746, 0.7392, 0.394], ["P", 0.1255, 0.3773, 0.3674], ["P", 0.3842, 0.1131, 0.3742], ["P", 0.1275, 0.8672, 0.3726], ["P", 0.3909, 0.6287, 0.3706], ["P", 0.6268, 0.3731, 0.369], ["P", 0.8603, 0.1395, 0.3728], ["P", 0.6194, 0.8859, 0.3673], ["P", 0.89, 0.6086, 0.3696], ["In", 0.9962, 0.2474, 0.3296], ["In", 0.2532, 0.0036, 0.3307], ["In", 0.0025, 0.7474, 0.3291], ["In", 0.2566, 0.5075, 0.3302], ["In", 0.4971, 0.2451, 0.3308], ["In", 0.753, 0.0089, 0.3291], ["In", 0.501, 0.7538, 0.3277], ["In", 0.7504, 0.4951, 0.3286], ["P", 0.125, 0.125, 0.2885], ["P", 0.375, 0.375, 0.2885], ["P", 0.125, 0.625, 0.2885], ["P", 0.375, 0.875, 0.2885], ["P", 0.625, 0.125, 0.2885], ["P", 0.875, 0.375, 0.2885], ["P", 0.625, 0.625, 0.2885], ["P", 0.875, 0.875, 0.2885], ["In", 0.0, 0.0, 0.2473], ["In", 0.25, 0.25, 0.2473], ["In", 0.0, 0.5, 0.2473], ["In", 0.25, 0.75, 0.2473], ["In", 0.5, 0.0, 0.2473], ["In", 0.75, 0.25, 0.2473], ["In", 0.5, 0.5, 0.2473], ["In", 0.75, 0.75, 0.2473], ["P", 0.125, 0.375, 0.206], ["P", 0.375, 0.125, 0.206], ["P", 0.125, 0.875, 0.206], ["P", 0.375, 0.625, 0.206], ["P", 0.625, 0.375, 0.206], ["P", 0.875, 0.125, 0.206], ["P", 0.625, 0.875, 0.206], ["P", 0.875, 0.625, 0.206], ["In", 0.0, 0.25, 0.1648], ["In", 0.25, 0.0, 0.1648], ["In", 0.0, 0.75, 0.1648], ["In", 0.25, 0.5, 0.1648], ["In", 0.5, 0.25, 0.1648], ["In", 0.75, 0.0, 0.1648], ["In", 0.5, 0.75, 0.1648], ["In", 0.75, 0.5, 0.1648], ["P", 0.125, 0.125, 0.1236], ["P", 0.375, 0.375, 0.1236], ["P", 0.125, 0.625, 0.1236], ["P", 0.375, 0.875, 0.1236], ["P", 0.625, 0.125, 0.1236], ["P", 0.875, 0.375, 0.1236], ["P", 0.625, 0.625, 0.1236], ["P", 0.875, 0.875, 0.1236], ["In", 0.0067, 0.9967, 0.0827], ["In", 0.2562, 0.2423, 0.0824], ["In", 0.0041, 0.4971, 0.0841], ["In", 0.2512, 0.7504, 0.0809], ["In", 0.4925, 0.004, 0.0793], ["In", 0.7555, 0.245, 0.0834], ["In", 0.4963, 0.5078, 0.0809], ["In", 0.7418, 0.754, 0.0824], ["P", 0.1347, 0.3753, 0.0443], ["P", 0.3677, 0.1275, 0.0322], ["P", 0.1421, 0.8924, 0.0396], ["P", 0.3771, 0.6354, 0.039], ["P", 0.6252, 0.3676, 0.0458], ["P", 0.8911, 0.131, 0.0424], ["P", 0.609, 0.8679, 0.0389], ["P", 0.8812, 0.6296, 0.0464], ["In", 0.0433, 0.2356, 0.9996], ["In", 0.254, 0.0087, 0.9795], ["In", 0.9997, 0.7658, 0.0101], ["In", 0.2776, 0.4746, 1.0], ["In", 0.5048, 0.2664, 0.9969], ["In", 0.7479, 0.006, 0.0123], ["In", 0.4677, 0.7876, 0.9846], ["In", 0.7554, 0.4982, 0.0113], ["O", 0.2227, 0.5543, 0.5101], ["O", 0.6626, 0.4309, 0.7857], ["O", 0.1858, 0.5844, 0.4303], ["O", 0.4666, 0.4768, 0.7671], ["Nb", 0.8802, 0.3179, 0.6835], ["Si", 0.1466, 0.3609, 0.9229], ["O", 0.021, 0.9932, 0.7174], ["O", 0.6413, 0.423, 0.4534], ["O", 0.446, 0.4403, 0.9774], ["O", 0.1859, 0.3419, 0.9652], ["O", 0.7254, 0.2113, 0.8309], ["O", 0.0798, 0.3683, 0.8001], ["Si", 0.2383, 0.1282, 0.8935], ["O", 0.8635, 0.3221, 0.6304], ["O", 0.7927, 0.3639, 0.9094], ["O", 0.6261, 0.5611, 0.7226], ["O", 0.365, 0.579, 0.5599], ["O", 0.2944, 0.9192, 0.8437], ["Si", 0.1133, 0.4986, 0.8111], ["O", 0.5163, 0.726, 0.5297], ["O", 0.1508, 0.7545, 0.8203], ["Si", 0.3585, 0.1703, 0.8158], ["O", 0.995, 0.3992, 0.6938], ["O", 0.2291, 0.4336, 0.8965], ["Si", 0.8396, 0.896, 0.945], ["O", 0.3958, 0.6158, 0.4707], ["Nb", 0.0865, 0.1015, 0.475], ["O", 0.6033, 0.4815, 0.9282], ["O", 0.2987, 0.8482, 0.7747], ["O", 0.6582, 0.1034, 0.8913], ["Nb", 0.5859, 0.0745, 0.9411], ["Si", 0.5116, 0.0022, 0.5456], ["O", 0.2493, 0.5085, 0.8255], ["O", 0.2801, 0.3736, 0.6395], ["Si", 0.0011, 0.8569, 0.7209], ["O", 0.4114, 0.96, 0.5177], ["Si", 0.284, 0.4809, 0.543], ["O", 0.4697, 0.3079, 0.5694], ["O", 0.5949, 0.6534, 0.7883], ["O", 0.8483, 0.7266, 0.6132], ["O", 0.4535, 0.2265, 0.6358], ["O", 0.0056, 0.9343, 0.8249], ["O", 0.5199, 0.2534, 0.4986], ["O", 0.0556, 0.7366, 0.9567], ["Nb", 0.6907, 0.752, 0.4748], ["O", 0.0163, 0.5558, 0.6236], ["Si", 0.3091, 0.9201, 0.4915], ["Nb", 0.1989, 0.7213, 0.9376], ["O", 0.1201, 0.7924, 0.7305], ["O", 0.8089, 0.5171, 0.5938], ["O", 0.0698, 0.1869, 0.755], ["Si", 0.6954, 0.4531, 0.8978], ["Nb", 0.2668, 0.4796, 0.4597], ["O", 0.1273, 0.1319, 0.4263], ["Si", 0.6073, 0.7801, 0.8065], ["O", 0.8713, 0.4204, 0.9766], ["O", 0.6196, 0.3986, 0.8634], ["O", 0.2092, 0.0153, 0.4947], ["O", 0.4916, 0.851, 0.8079], ["O", 0.4558, 0.0854, 0.5764], ["O", 0.741, 0.9879, 0.95], ["Nb", 0.4218, 0.3596, 0.6655], ["O", 0.9379, 0.2294, 0.9476], ["O", 0.7113, 0.8488, 0.7886], ["O", 0.7847, 0.3882, 0.5069], ["Si", 0.4139, 0.2035, 0.5931], ["Nb", 0.1926, 0.7211, 0.7698], ["O", 0.8001, 0.7908, 0.9187], ["O", 0.4098, 0.3158, 0.7134], ["O", 0.9425, 0.9595, 0.9225], ["O", 0.0179, 0.2252, 0.4995], ["O", 0.7021, 0.1681, 0.4619], ["O", 0.5041, 0.947, 0.9532], ["Si", 0.6202, 0.7799, 0.5556], ["O", 0.8098, 0.7984, 0.4462], ["O", 0.6363, 0.7567, 0.8513], ["O", 0.7622, 0.5613, 0.8802], ["O", 0.3012, 0.0745, 0.9277], ["O", 0.4905, 0.0919, 0.4543], ["O", 0.4974, 0.2021, 0.9419], ["Nb", 0.9397, 0.3724, 0.496], ["O", 0.3355, 0.8852, 0.4473], ["O", 0.919, 0.836, 0.7564], ["Si", 0.6784, 0.469, 0.4943], ["O", 0.605, 0.0631, 0.5197], ["O", 0.8868, 0.0549, 0.7722], ["Si", 0.2056, 0.3246, 0.6055], ["Si", 0.9697, 0.1037, 0.7393], ["O", 0.2581, 0.2269, 0.7921], ["Nb", 0.3731, 0.6773, 0.5166], ["Nb", 0.6166, 0.3181, 0.8201], ["Nb", 0.9493, 0.4263, 0.6005], ["O", 0.7109, 0.5991, 0.6542], ["O", 0.4753, 0.25, 0.8138], ["O", 0.2908, 0.8334, 0.9629], ["O", 0.6245, 0.5914, 0.99], ["Nb", 0.1363, 0.8817, 0.8513], ["O", 0.2057, 0.3753, 0.7424], ["O", 0.127, 0.0472, 0.8811], ["O", 0.868, 0.7628, 0.8373], ["O", 0.9793, 0.0019, 0.4623], ["O", 0.7823, 0.9979, 0.8395], ["O", 0.8942, 0.1766, 0.7099], ["O", 0.3844, 0.4271, 0.43], ["Nb", 0.3354, 0.4685, 0.7361], ["O", 0.0121, 0.4927, 0.4757], ["O", 0.2433, 0.6521, 0.8887], ["O", 0.0928, 0.5873, 0.7777], ["O", 0.1944, 0.3426, 0.4556], ["O", 0.7515, 0.4074, 0.6951], ["O", 0.8959, 0.3474, 0.4407], ["O", 0.207, 0.4158, 0.5712], ["O", 0.5596, 0.4412, 0.6609], ["O", 0.017, 0.409, 0.9192], ["Nb", 0.7737, 0.7189, 0.8728], ["Si", 0.9004, 0.3619, 0.938], ["O", 0.6308, 0.6564, 0.4286], ["Si", 0.5844, 0.1415, 0.4823], ["O", 0.9654, 0.7947, 0.6825], ["O", 0.2707, 0.7989, 0.5104], ["O", 0.2225, 0.5897, 0.9615], ["Si", 0.7499, 0.6289, 0.6114], ["O", 0.3951, 0.0501, 0.7977], ["O", 0.1448, 0.232, 0.9036], ["O", 0.069, 0.5342, 0.853], ["Si", 0.5296, 0.544, 0.9616], ["O", 0.2998, 0.6208, 0.7507], ["O", 0.6369, 0.1306, 0.989], ["O", 0.319, 0.1628, 0.859], ["O", 0.9705, 0.405, 0.5496], ["O", 0.0893, 0.0904, 0.9641], ["O", 0.3589, 0.5096, 0.6886], ["O", 0.0734, 0.3171, 0.614], ["O", 0.7159, 0.5982, 0.4948], ["O", 0.7196, 0.8026, 0.526], ["Si", 0.4863, 0.3496, 0.5269], ["Si", 0.2033, 0.5389, 0.8686], ["O", 0.5766, 0.8509, 0.463], ["O", 0.2753, 0.2127, 0.5908], ["O", 0.6482, 0.6888, 0.588], ["Nb", 0.0056, 0.1017, 0.9167], ["Nb", 0.8617, 0.9167, 0.7998], ["O", 0.5747, 0.453, 0.5243], ["Si", 0.1499, 0.2855, 0.7719], ["Si", 0.6623, 0.5046, 0.6827], ["Nb", 0.992, 0.7163, 0.6357], ["O", 0.886, 0.1454, 0.882], ["O", 0.566, 0.8985, 0.5695], ["O", 0.3589, 0.3977, 0.515], ["O", 0.4627, 0.6547, 0.947], ["Si", 0.5898, 0.5363, 0.7652], ["O", 0.086, 0.7907, 0.6094], ["O", 0.1151, 0.8235, 0.8961], ["Si", 0.3712, 0.9158, 0.8058], ["Si", 0.7639, 0.1117, 0.8632], ["O", 0.8695, 0.8663, 0.9875]]}, "structure_after_r2scan": {"lattice_angstrom": [[11.81, 0.0, 0.0], [0.0, 11.81, 0.0], [0.0, 0.0, 35.822]], "sites_fractional": [["In", 0.9962, 0.0096, 0.4012], ["In", 0.2621, 0.2586, 0.4073], ["In", 0.0004, 0.4801, 0.4167], ["In", 0.2581, 0.7438, 0.4116], ["In", 0.4981, 0.9496, 0.4232], ["In", 0.7299, 0.2859, 0.4251], ["In", 0.5267, 0.5124, 0.4172], ["In", 0.7435, 0.7358, 0.3956], ["P", 0.1249, 0.3767, 0.3689], ["P", 0.3854, 0.1122, 0.3753], ["P", 0.1261, 0.8682, 0.3721], ["P", 0.3895, 0.6284, 0.3716], ["P", 0.6223, 0.3742, 0.3707], ["P", 0.8584, 0.1417, 0.3738], ["P", 0.621, 0.8845, 0.3681], ["P", 0.8883, 0.6076, 0.3703], ["In", 0.9965, 0.2479, 0.33], ["In", 0.2546, 0.0051, 0.3308], ["In", 0.0007, 0.7466, 0.329], ["In", 0.2551, 0.5064, 0.3306], ["In", 0.4967, 0.2441, 0.3311], ["In", 0.7543, 0.0092, 0.3293], ["In", 0.5009, 0.7531, 0.3281], ["In", 0.7481, 0.4932, 0.3292], ["P", 0.125, 0.125, 0.2885], ["P", 0.375, 0.375, 0.2885], ["P", 0.125, 0.625, 0.2885], ["P", 0.375, 0.875, 0.2885], ["P", 0.625, 0.125, 0.2885], ["P", 0.875, 0.375, 0.2885], ["P", 0.625, 0.625, 0.2885], ["P", 0.875, 0.875, 0.2885], ["In", 0.0, 0.0, 0.2473], ["In", 0.25, 0.25, 0.2473], ["In", 0.0, 0.5, 0.2473], ["In", 0.25, 0.75, 0.2473], ["In", 0.5, 0.0, 0.2473], ["In", 0.75, 0.25, 0.2473], ["In", 0.5, 0.5, 0.2473], ["In", 0.75, 0.75, 0.2473], ["P", 0.125, 0.375, 0.206], ["P", 0.375, 0.125, 0.206], ["P", 0.125, 0.875, 0.206], ["P", 0.375, 0.625, 0.206], ["P", 0.625, 0.375, 0.206], ["P", 0.875, 0.125, 0.206], ["P", 0.625, 0.875, 0.206], ["P", 0.875, 0.625, 0.206], ["In", 0.0, 0.25, 0.1648], ["In", 0.25, 0.0, 0.1648], ["In", 0.0, 0.75, 0.1648], ["In", 0.25, 0.5, 0.1648], ["In", 0.5, 0.25, 0.1648], ["In", 0.75, 0.0, 0.1648], ["In", 0.5, 0.75, 0.1648], ["In", 0.75, 0.5, 0.1648], ["P", 0.125, 0.125, 0.1236], ["P", 0.375, 0.375, 0.1236], ["P", 0.125, 0.625, 0.1236], ["P", 0.375, 0.875, 0.1236], ["P", 0.625, 0.125, 0.1236], ["P", 0.875, 0.375, 0.1236], ["P", 0.625, 0.625, 0.1236], ["P", 0.875, 0.875, 0.1236], ["In", 0.0037, 0.9998, 0.0824], ["In", 0.2557, 0.242, 0.0824], ["In", 0.0033, 0.4977, 0.0843], ["In", 0.2503, 0.7515, 0.0813], ["In", 0.4923, 0.0034, 0.0791], ["In", 0.7546, 0.2456, 0.0832], ["In", 0.4966, 0.5077, 0.0811], ["In", 0.7412, 0.7543, 0.0822], ["P", 0.1315, 0.3735, 0.0445], ["P", 0.3638, 0.1246, 0.0325], ["P", 0.1382, 0.8913, 0.0394], ["P", 0.3778, 0.638, 0.0394], ["P", 0.6215, 0.3657, 0.0452], ["P", 0.8881, 0.1318, 0.041], ["P", 0.6063, 0.8651, 0.0385], ["P", 0.878, 0.6265, 0.0457], ["In", 0.0353, 0.2391, 0.9982], ["In", 0.2438, 0.0013, 0.9813], ["In", 0.9951, 0.7647, 0.0099], ["In", 0.2746, 0.4769, 0.0031], ["In", 0.4994, 0.2621, 0.997], ["In", 0.7429, 0.0055, 0.0117], ["In", 0.4633, 0.7845, 0.9845], ["In", 0.7519, 0.4951, 0.0105], ["O", 0.2216, 0.5495, 0.5115], ["O", 0.6602, 0.4255, 0.7855], ["O", 0.1816, 0.5835, 0.4315], ["O", 0.4598, 0.4679, 0.771], ["Nb", 0.8759, 0.3159, 0.6837], ["Si", 0.1297, 0.3511, 0.9211], ["O", 0.015, 0.9897, 0.7181], ["O", 0.6314, 0.4191, 0.4565], ["O", 0.4386, 0.437, 0.9788], ["O", 0.1618, 0.3336, 0.9639], ["O", 0.7169, 0.2078, 0.8305], ["O", 0.0685, 0.3636, 0.8007], ["Si", 0.23, 0.1184, 0.8943], ["O", 0.858, 0.3205, 0.6313], ["O", 0.7747, 0.3535, 0.9101], ["O", 0.609, 0.5513, 0.7227], ["O", 0.3636, 0.5798, 0.5607], ["O", 0.2887, 0.9076, 0.8441], ["Si", 0.1026, 0.4942, 0.811], ["O", 0.5133, 0.7227, 0.5292], ["O", 0.1454, 0.7475, 0.8198], ["Si", 0.3493, 0.1617, 0.817], ["O", 0.9922, 0.3959, 0.6938], ["O", 0.2144, 0.4243, 0.8958], ["Si", 0.8311, 0.8898, 0.9447], ["O", 0.3975, 0.6003, 0.4714], ["Nb", 0.0862, 0.1018, 0.4746], ["O", 0.5886, 0.475, 0.9271], ["O", 0.2954, 0.8373, 0.775], ["O", 0.6503, 0.0985, 0.8907], ["Nb", 0.5788, 0.071, 0.9408], ["Si", 0.5043, 0.9956, 0.5466], ["O", 0.2388, 0.5012, 0.8254], ["O", 0.2739, 0.363, 0.6435], ["Si", 0.9961, 0.8531, 0.7211], ["O", 0.4074, 0.9513, 0.5181], ["Si", 0.2824, 0.4794, 0.5452], ["O", 0.4685, 0.2982, 0.5729], ["O", 0.5884, 0.6467, 0.7888], ["O", 0.8351, 0.7243, 0.6156], ["O", 0.4429, 0.2115, 0.6382], ["O", 0.9977, 0.9255, 0.8254], ["O", 0.5101, 0.2461, 0.5012], ["O", 0.0517, 0.7296, 0.9571], ["Nb", 0.6895, 0.7468, 0.4761], ["O", 0.0106, 0.5577, 0.623], ["Si", 0.306, 0.9145, 0.4909], ["Nb", 0.1948, 0.7125, 0.9382], ["O", 0.1156, 0.7891, 0.7306], ["O", 0.8016, 0.5142, 0.5953], ["O", 0.0609, 0.181, 0.7565], ["Si", 0.6814, 0.4451, 0.8972], ["Nb", 0.2594, 0.4768, 0.4607], ["O", 0.1285, 0.1338, 0.4262], ["Si", 0.6016, 0.7732, 0.8072], ["O", 0.8664, 0.4123, 0.9756], ["O", 0.6067, 0.3914, 0.8623], ["O", 0.2071, 0.01, 0.4939], ["O", 0.4876, 0.8469, 0.8083], ["O", 0.4426, 0.0759, 0.5773], ["O", 0.7334, 0.9826, 0.9497], ["Nb", 0.4172, 0.3442, 0.6681], ["O", 0.9241, 0.2199, 0.9467], ["O", 0.706, 0.8399, 0.7889], ["O", 0.7811, 0.384, 0.5086], ["Si", 0.4052, 0.1946, 0.5946], ["Nb", 0.1856, 0.714, 0.7697], ["O", 0.7887, 0.782, 0.9196], ["O", 0.4058, 0.3037, 0.7164], ["O", 0.9328, 0.95, 0.9208], ["O", 0.013, 0.2239, 0.4994], ["O", 0.6972, 0.1681, 0.4649], ["O", 0.4984, 0.9435, 0.9542], ["Si", 0.6154, 0.7749, 0.5562], ["O", 0.8109, 0.7891, 0.4482], ["O", 0.6288, 0.749, 0.852], ["O", 0.7518, 0.5518, 0.8802], ["O", 0.2903, 0.0693, 0.9298], ["O", 0.4876, 0.0864, 0.4559], ["O", 0.4892, 0.1974, 0.9418], ["Nb", 0.9354, 0.3693, 0.4957], ["O", 0.3353, 0.8803, 0.4471], ["O", 0.9142, 0.8308, 0.7565], ["Si", 0.6727, 0.4635, 0.4971], ["O", 0.5989, 0.0592, 0.522], ["O", 0.8785, 0.0491, 0.7723], ["Si", 0.2004, 0.3233, 0.6077], ["Si", 0.9611, 0.0992, 0.7398], ["O", 0.2448, 0.2195, 0.7957], ["Nb", 0.3716, 0.671, 0.5159], ["Nb", 0.6071, 0.3119, 0.8189], ["Nb", 0.944, 0.4261, 0.6008], ["O", 0.6967, 0.5928, 0.6552], ["O", 0.4655, 0.241, 0.8141], ["O", 0.2844, 0.8254, 0.9634], ["O", 0.6208, 0.586, 0.9883], ["Nb", 0.1295, 0.874, 0.8519], ["O", 0.2004, 0.3666, 0.7442], ["O", 0.1219, 0.035, 0.8814], ["O", 0.8592, 0.756, 0.8381], ["O", 0.979, 0.0034, 0.4615], ["O", 0.7732, 0.9935, 0.8385], ["O", 0.8882, 0.1741, 0.7103], ["O", 0.3744, 0.4162, 0.4298], ["Nb", 0.3317, 0.4583, 0.7381], ["O", 0.0104, 0.4905, 0.4768], ["O", 0.2381, 0.6422, 0.889], ["O", 0.0825, 0.5824, 0.7775], ["O", 0.1902, 0.3392, 0.4584], ["O", 0.7506, 0.4081, 0.6976], ["O", 0.8887, 0.3498, 0.4419], ["O", 0.2077, 0.4226, 0.576], ["O", 0.5572, 0.422, 0.6624], ["O", 0.9999, 0.3966, 0.9152], ["Nb", 0.7658, 0.7102, 0.8736], ["Si", 0.8868, 0.3515, 0.9367], ["O", 0.6298, 0.6511, 0.4305], ["Si", 0.5791, 0.1374, 0.4844], ["O", 0.9601, 0.7919, 0.6827], ["O", 0.2681, 0.791, 0.5088], ["O", 0.2163, 0.5804, 0.962], ["Si", 0.7394, 0.6243, 0.6128], ["O", 0.3826, 0.0423, 0.7976], ["O", 0.1338, 0.2217, 0.902], ["O", 0.0594, 0.5323, 0.8528], ["Si", 0.5211, 0.5394, 0.9615], ["O", 0.2912, 0.6094, 0.7515], ["O", 0.633, 0.1301, 0.988], ["O", 0.3151, 0.1501, 0.8605], ["O", 0.9663, 0.4051, 0.5505], ["O", 0.0758, 0.0828, 0.9633], ["O", 0.3603, 0.498, 0.6909], ["O", 0.0678, 0.3169, 0.6153], ["O", 0.7074, 0.5935, 0.498], ["O", 0.7173, 0.7983, 0.5278], ["Si", 0.4823, 0.3418, 0.5303], ["Si", 0.1936, 0.5319, 0.8685], ["O", 0.5778, 0.8482, 0.4638], ["O", 0.2677, 0.2119, 0.5916], ["O", 0.6382, 0.6828, 0.5889], ["Nb", 0.996, 0.0934, 0.9167], ["Nb", 0.8549, 0.9099, 0.8], ["O", 0.5726, 0.4434, 0.5282], ["Si", 0.1406, 0.2793, 0.7736], ["Si", 0.6541, 0.4956, 0.6837], ["Nb", 0.9825, 0.7165, 0.6351], ["O", 0.8779, 0.1398, 0.881], ["O", 0.5596, 0.8926, 0.5708], ["O", 0.3552, 0.3904, 0.5194], ["O", 0.454, 0.6504, 0.9473], ["Si", 0.5824, 0.5289, 0.7662], ["O", 0.0693, 0.7975, 0.6083], ["O", 0.1084, 0.8105, 0.8955], ["Si", 0.365, 0.9074, 0.8061], ["Si", 0.7559, 0.107, 0.8626], ["O", 0.8644, 0.8627, 0.9871]]}, "definitions": "The barrier for holes is the channel's valence edge less the insulator's, and that for electrons is the insulator's conduction edge less the channel's. By our own rule, the glass's valence edge passes over one filled level for every 20 anions, which in oxides usually puts it 0.2 to 0.7 eV under the highest, and with nitrogen can put it further. Its conduction edge passes over up to as many empty levels that are spread over fewer than ten atoms.", "run_times": ["r²SCAN and HSE06 on the channel's crystal in our DFT code (8 atoms): 28 s on 16 vCPUs (AMD EPYC).", "melt, quench and vibrations of the glass with PET-MAD, 6 runs (112 atoms): 2,250 to 2,415 s each on 4 vCPUs (AMD EPYC).", "r²SCAN relaxation of the glass in our DFT code, 6 runs (112 atoms): 151 to 645 s each on 16 vCPUs (AMD EPYC, Intel Xeon).", "levels of the glass in our DFT code, once with HSE06 and twice with dielectric-dependent PBE0, 6 runs (112 atoms): 336 to 1,456 s each on 16 vCPUs (AMD EPYC, Intel Xeon).", "melt and quench of the insulator on the channel with PET-MAD, 10 runs (244 atoms): 510 to 2,086 s each on 16 vCPUs (AMD EPYC, Intel Xeon).", "r²SCAN relaxation of the stack in our DFT code, 10 runs (244 atoms): 252 to 697 s each on 16 vCPUs (AMD EPYC, Intel Xeon)."]}